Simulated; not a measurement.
{"formula": "MgMoN2", "space_group": "P6_3/mmc", "property": "point defect", "of": {"defect": "N vacancy"}, "method": {"name": "DD-RSH-CAM supercell at one k-point, with the atoms held where r²SCAN left them after a search in PBEsol, and corrected for its size", "program": "VASP 6.6.1, with our DFT code for the band gap and the permittivities, and pydefect 0.10.1 for the correction", "known_error": "Seven anion vacancies' levels were 0.2 eV from measured ones on average."}, "notes": ["Charges from +3 to −3 were calculated, in a supercell of 96 atoms whose images lie 10.1 Å apart. There, at one mean-value k-point, away from Γ, VASP relaxed 14 defect structures with PBEsol, and then, with r²SCAN, the best at each charge that the defect held. A relaxation stops, often at its first step in the second functional, once it is predicted to gain under 4 meV more in the first or 8 meV in the second, and that gain is counted. One that runs out of steps may have up to 50 meV left. The size correction (after Kumagai and Oba) uses a static permittivity of 11.0 to 17.3 by axis.", "VASP then ran DD-RSH-CAM on four of the defect's structures and on the perfect cell, with the atoms held. Those are the states that were stable in r²SCAN or might become so, and the hybrid hasn't tested any other charge. The valence-band top is the perfect cell's highest level, moved by r²SCAN's step from its k-point to the true top, and the gap of 1.3 eV is DD-RSH-CAM's by our DFT code. DD-RSH-CAM's share of exact exchange falls from 100% at short range to 9% at long range, which is the inverse of the crystal's electronic permittivity, and is half way between at 0.3 Å. Where a band edge is made of d levels whose shell isn't full, DD-RSH-CAM's gap can be far too wide: by 1 to 3 eV in the monoxides from MnO to NiO (Liu et al., 2020, J. Phys.: Condens. Matter 32, 015502). In our tests it is 0.7 eV too wide in TiO₂, whose shell is empty, and in LiCoO₂, whose cobalt has no moment, it is 6.5 eV where HSE06 gives 4.2.", "Each charge's spin was chosen in PBEsol, at a k-point that splits degenerate levels, so a higher one may be the true one."], "values": {"host_band_gap_eV": 1.26, "stable_charges": [1, 0, -1], "transition_levels": [{"charges": "+1/0", "above_valence_band_eV": 0.18, "below_conduction_band_eV": 1.08}, {"charges": "0/-1", "above_valence_band_eV": 0.51, "below_conduction_band_eV": 0.75}]}, "structure": {"cell": {"a": 2.909, "c": 10.527}, "sites": [["Mg", "2a", 0, 0, 0], ["Mo", "2c", "1/3", "2/3", 0.25], ["N", "4f", "1/3", "2/3", 0.6275]], "relaxed_in": "r²SCAN", "starting_structure": "a measured one from the Crystallography Open Database"}, "ground_state": {"method": "r²SCAN", "program": "our DFT code", "energy_above_hull_meV_per_atom": 0, "magnetic_order": "none"}, "notes_on_the_results": {"notes": ["As the Fermi level rises through the gap, the defect's charge goes from +1 to 0, then −1. (+1/0) lies 0.18 eV above the valence-band top and 1.08 eV below the conduction-band bottom. (0/−1) lies 0.51 eV above the valence-band top and 0.75 eV below the conduction-band bottom.", "Counting from the valence-band top, the study from r²SCAN's energies, in HSE06's gap of 1.2 eV, has (+1/0) at 0.26 eV; (0/−1) at 0.66 eV. That puts (+1/0) 0.99 eV and (0/−1) 0.58 eV below HSE06's conduction-band bottom.", "At a charge of +1, its 3 nearest Mo (at first 2.12 Å away) move by under 0.05 Å on average, its 3 nearest Mg (at first 2.15 Å away) move about 0.05 Å outwards, and its nearest N (at first 2.58 Å away) moves about 0.05 Å inwards. At a charge of 0, with one unpaired electron and 51% of the atoms' spin on one Mo, its 3 nearest Mo (at first 2.12 Å away) move by under 0.05 Å on average, its 3 nearest Mg (at first 2.15 Å away) move about 0.05 Å outwards, and its nearest N (at first 2.58 Å away) moves about 0.05 Å inwards. At a charge of −1, with two unpaired electrons and 80% of the atoms' spin on three Mo, its 3 nearest Mo (at first 2.12 Å away) move by under 0.05 Å on average, its 3 nearest Mg (at first 2.15 Å away) move by under 0.05 Å on average, and its nearest N (at first 2.58 Å away) moves about 0.05 Å inwards.", "The remaining notes are on the crystal's structure and ground state.", "At its size, the gap in r²SCAN is typically 20 to 40% too narrow, by our tests, and can be under half the real one."]}, "run_times": {"this_property": ["Our DFT code, r²SCAN DFPT permittivity and Born charges with their ground state (8 atoms, 243 k-points, 243-point k-mesh for the density and further k-points of its own for the field's response): 22 s on 4 vCPUs (Intel Xeon).", "Our DFT code, RPA@r²SCAN dielectric matrix at one q-point with its ground state (8 atoms, 9 k-points, 693 empty bands, 150 eV screening cutoff): 9 s on 4 vCPUs (Intel Xeon).", "Our DFT code, DD-RSH-CAM single point, 2 runs (8 atoms, 243 k-points): 15 to 17 s each on 16 vCPUs (AMD EPYC).", "Our DFT code, DD-RSH-CAM's screened stand-in single point with band energies (8 atoms, 243 k-points, bands at 1 k-point): 25 s on 16 vCPUs (AMD EPYC).", "Our DFT code, r²SCAN single point (8 atoms, 192 k-points): 4 s on 4 vCPUs (AMD EPYC).", "Our DFT code, HSE06 single point with band energies (8 atoms, 243 k-points, bands at 1 k-point): 13 s on 16 vCPUs (AMD EPYC).", "Our DFT code, HSE06 single point (8 atoms, 243 k-points): 11 s on 16 vCPUs (AMD EPYC).", "Our DFT code, r²SCAN single point with band energies (8 atoms, 300 k-points, bands at 4 k-points): 5 s on 4 vCPUs (AMD EPYC).", "Our DFT code, r²SCAN DFPT Γ-point phonons, permittivity and Born charges with their ground state (8 atoms, 243 k-points, 243-point k-mesh for the density and further k-points of its own for the field's response): 12 s on 16 vCPUs (AMD EPYC).", "pydefect, finite-size charge corrections, 19 runs: 2 to 3 s each on 4 vCPUs, summing to 42 s.", "Its runs, timed or not, include those on the perfect crystal, and the semilocal search for the defect's structures."]}}